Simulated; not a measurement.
{"property": "XPS core-level shifts at a defect", "host": "wurtzite GaN", "formula": "GaN", "space_group": "P6_3mc", "defect": "Mg on a site of Ga next to Si on a site of Ga", "symbol": "Mg_Ga–Si_Ga(0)", "charge": 0, "series": ["Core-level shifts of Mg in wurtzite GaN", "Core-level shifts of Si in wurtzite GaN", "Core-level shifts of the host's atoms around a guest on a site of Ga next to Si on a site of Ga in wurtzite GaN"], "method": "Every value is calculated by DFT, and not measured, in the plane-wave PAW program VASP 6.6.1. The cell has 156 sites, on a lattice from r²SCAN in our DFT code, with one mean-value k-point, a cutoff of 410 eV, a finer grid for the density than usual and the PAW files Ga_d_GW, Mg_GW, N and Si_GW. The start is the lowest state of this charge in an earlier search of many sites, shapes and spins, in r²SCAN and HSE06. Its relaxation is in the meta-GGA r²SCAN, as a closed shell. That state's bonds, charges and core levels are used to choose at most three atoms, within 5.5 Å of the defect. On that structure, r²SCAN, the screened hybrid HSE06 and the GGA PBEsol give each one's binding energy as the difference of two total energies (ΔSCF), without and with a whole core hole. Its electron leaves the cell, the valence electrons relax, and the atoms and the other core electrons are held. The hole has no spin, and there is no spin–orbit coupling. Such an energy holds a constant of the PAW file, so only its shift is given, from a reference in the same supercell. Our own code aligns each cell with the perfect one by its far atoms' core levels, and takes out the potential of a charged defect's images, as Kumagai and Oba's point charges (Phys. Rev. B 89, 195205) in the crystal's calculated static permittivity. Bader charges are from critic2, with the smooth valence density summed in the whole density's basins, so they can differ from all-electron ones. The warm-ups start from neutral atoms' density, which in a charged cell draws a harmless warning from VASP's mixer (BRMIX).", "definitions": "A positive shift is to a higher binding energy. It's that between two peaks of one sample, with one Fermi level, in the limit of few defects. A defect that moves the Fermi level also moves all the peaks together, which isn't counted. A charged defect's own potential is counted, with no screening by free carriers or by a nearby defect of the other sign. The initial-state part is from the Kohn–Sham core level in the ground state, and the screening part is the rest, which is negative where the electrons screen the hole better than at the reference. The final state is the one that an SCF with a closed shell reached, and there are no satellites, widths or intensities. Few atoms lie beside a dilute defect, so a shift doesn't show that its peak could be seen. A small v is a vacancy.", "lab_check": "This method missed its lab check, whose mark was a mean miss of 25%. On 36 shifts of a host's atom with one or two known bonds changed, r²SCAN's mean miss was 0.63 eV, or 56% of the measured shifts' mean size (59% in HSE06 and 52% in PBEsol). Of the 34 that were measured at 0.3 eV or more, it gave 33 the right sign and 1 almost no shift, but it gave the smaller shift of Si–H in silicon the wrong sign. All are lines of O, C, Si, Ge or As, so no metal's line was checked, and none was measured at a lone defect in a bulk crystal. They are of the same bond at a surface, at an interface or in a film, where its strain, screening and charge differ. Our shift was too large in 13 of the 14 where our defect was charged (mostly O–H), and too small in 15 of the 22 where it was neutral. On 6 shifts between two forms of a guest, mostly in heavily doped or implanted samples, r²SCAN's mean miss was 2.55 eV (89%), with every sign right. Most of that miss is from two shifts in SiO₂ between forms of opposite charge, which it made about 2.5 times too large.", "known_error": "In our tests in r²SCAN, a cell about twice as large moved 35 shifts at 16 charged defects by a mean 0.02 eV (1.5% of their mean size) and at most 0.08, and 12 shifts at 6 neutral ones by a mean 0.04 eV (6%) and at most 0.15, at a deep defect in silicon. A cutoff of 600 eV with harder PAW files for the light elements moved 20 shifts by a mean 0.01 eV (0.7%). Like atoms' core levels in the perfect cells differ by up to 0.04 eV, and mostly by under 0.01, so a shift of under 0.1 eV means little. Searching 61 defects again, with three times the random moves, found a lower state at 7 of their 183 stable charges (4%).", "notes": ["In our test on one pair of gas molecules, the frozen core of this PAW file for Mg made the Mg 2p shift 13% larger than all-electron ΔSCF's in PySCF.", "In our tests on a few gas molecules, the frozen core of this PAW file for Si made Si 2p shifts about 10% larger than all-electron ΔSCF's in PySCF with bonds to F or Cl, and about 20% with bonds to O."], "lines": [{"line": "Mg 2p", "atom": "Mg1", "which": "the defect's own Mg", "neighbours_in_r²SCAN": "4 N at 2.02 to 2.09 Å", "Bader_charge_in_r²SCAN_e": 1.62, "against": "the line of Mg_Ga(-1) in the same crystal", "shift_eV": {"r²SCAN": 0.59, "HSE06": 0.6, "PBEsol": 0.57}, "agreement_between_methods": "The three methods agree on the sign. They span 0.03 eV, or 5% of their mean size.", "parts_in_r²SCAN_eV": {"initial_state": 0.57, "screening": 0.02}, "alignment_and_images_included_in_r²SCAN_eV": 0.34, "reference_sites_in_r²SCAN": [{"neighbours": "4 N at 2.03 to 2.04 Å", "Bader_charge_e": 1.62}]}, {"line": "Si 2p", "atom": "Si2", "which": "the defect's own Si", "neighbours_in_r²SCAN": "4 N at 1.74 to 1.79 Å", "Bader_charge_in_r²SCAN_e": 3.04, "against": "the line of Si_Ga(+1) in the same crystal", "shift_eV": {"r²SCAN": -0.5, "HSE06": -0.51, "PBEsol": -0.49}, "agreement_between_methods": "The three methods agree on the sign. They span 0.02 eV, or 4% of their mean size.", "parts_in_r²SCAN_eV": {"initial_state": -0.52, "screening": 0.02}, "alignment_and_images_included_in_r²SCAN_eV": -0.35, "reference_sites_in_r²SCAN": [{"neighbours": "4 N at 1.78 to 1.79 Å", "Bader_charge_e": 3.04}]}, {"line": "N 1s", "atom": "N3", "which": "the N whose bonds the defect changes most, or one of several such, which is on or near a site of its own, 1.7 Å from the nearest part of the defect", "neighbours_in_r²SCAN": "1 Si at 1.74 Å, 2 Ga at 1.97 to 1.98 Å and 1 Mg at 2.09 Å", "Bader_charge_in_r²SCAN_e": -1.98, "against": "the line of N in the perfect crystal", "shift_eV": {"r²SCAN": -0.02, "HSE06": -0.04, "PBEsol": -0.07}, "agreement_between_methods": "The three methods agree that it's within 0.1 eV of zero. They span 0.05 eV.", "parts_in_r²SCAN_eV": {"initial_state": -0.3, "screening": 0.28}, "alignment_and_images_included_in_r²SCAN_eV": -0.01, "reference_sites_in_r²SCAN": [{"neighbours": "4 Ga at 1.95 Å", "Bader_charge_e": -1.61}]}], "structure_in_r²SCAN": {"shape": "One Mg lies on a 4-fold site of Ga, with 4 N at 2.02 to 2.09 Å. One Si lies on a 4-fold site of Ga, with 4 N at 1.74 to 1.79 Å. Those two atoms are 3.18 Å apart.", "largest_force_eV_per_Å": 0.02, "triplet_above_the_closed_shell_at_this_structure_and_k_point_eV": 3.15, "nearest_and_most_shifted_atoms": {"columns": "atom, x, y and z (Å from the defect's middle), Bader charge (e), and initial-state shift (eV; Ga 2p, Mg 2p, N 1s and Si 2p) from its own site in the perfect crystal, or for one of the defect's own atoms from its reference", "rows": ["Mg1 0.805 1.372 -0.002 +1.62 +0.57", "Si2 -0.805 -1.372 0.002 +3.04 -0.52", "N3 -0.859 0.260 -0.598 -1.98 -0.30", "N4 -2.253 -2.247 -0.570 -1.85 +0.41", "N5 0.661 -2.215 -0.575 -1.86 +0.41", "N6 -0.792 -1.379 1.795 -1.85 +0.39", "N7 2.469 0.429 -0.651 -1.72 -0.82", "N8 0.799 3.293 -0.650 -1.72 -0.81", "N9 0.808 1.384 2.033 -1.72 -0.76", "Ga10 -0.791 0.438 -2.564 +1.61 +0.09", "Ga11 -2.378 1.349 0.017 +1.61 +0.10", "Ga12 2.394 -1.343 0.017 +1.61 +0.03", "Ga13 -2.358 -2.287 -2.578 +1.61 +0.23", "Ga14 -3.955 -1.360 0.020 +1.61 +0.25", "Ga15 -0.769 0.480 2.585 +1.61 +0.04", "Ga16 2.415 0.463 -2.561 +1.61 -0.19"]}, "references": {"Mg_Ga(-1)": "One Mg lies on a 4-fold site of Ga, with 4 N at 2.03 to 2.04 Å.", "Si_Ga(+1)": "One Si lies on a 4-fold site of Ga, with 4 N at 1.78 to 1.79 Å."}, "primitive_cell_Å": ["3.1839 0.0000 0.0000", "-1.5920 2.7574 0.0000", "0.0000 0.0000 5.1846"], "supercell_matrix": [[3, -1, 1], [-2, -3, 2], [1, -2, -2]], "nearest_image_Å": 12.6}, "run_times": ["r²SCAN relaxation in VASP, with core levels and a triplet's single point, 3 runs (156 atoms): 995 to 1,464 s each on 16 vCPUs (AMD EPYC).", "r²SCAN relaxation of the perfect cell in VASP, with core levels (156 atoms): 701 s on 16 vCPUs (AMD EPYC).", "r²SCAN single point in VASP, and its Bader charges in critic2, 4 runs (156 atoms): 567 to 705 s each on 16 vCPUs (AMD EPYC).", "r²SCAN single points without a core hole and with each, in VASP, from a semilocal warm-up, 4 runs (156 atoms): 641 to 2,275 s each on 16 vCPUs (AMD EPYC).", "HSE06 single point without a core hole, in VASP, from a semilocal warm-up, 4 runs (156 atoms): 2,170 to 3,015 s each on 16 vCPUs (AMD EPYC).", "HSE06 single point with a core hole, in VASP, from a semilocal warm-up, 6 runs (156 atoms): 1,726 to 3,533 s each on 16 vCPUs (AMD EPYC, Intel Xeon).", "PBEsol single points without a core hole and with each, in VASP, from a semilocal warm-up, 4 runs (156 atoms): 357 to 947 s each on 16 vCPUs (AMD EPYC, Intel Xeon).", "PBEsol single point without a core hole, in VASP, from a semilocal warm-up (156 atoms): 181 s on 16 vCPUs (Intel Xeon)."]}